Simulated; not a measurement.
{"property": "formation energy and charge levels of a defect in a 2D semiconductor or insulator", "host": "monolayer SnSe (puckered)", "formula": "SnSe", "defect": "a vacancy on a site of Sn", "symbol": "v_Sn", "series": ["Atoms on a site of Sn, in monolayer SnSe, with what is put in changing", "Monolayers with a vacancy on the site of a cation, with the host changing"], "method": "Plane-wave PAW DFT in our DFT code, on a free-standing monolayer that repeats only in its plane, with no symmetry and no vibrations. r²SCAN+rVV10 made 76 rough relaxations in a cell of 48 sites at one k-point, from different sites, remade bonds, random moves and net spins, and from the lowest neutral shapes among 120 relaxations in the learned potential PET-MAD and in another. r²SCAN+rVV10 relaxed the lowest few at each charge in the main cell of 100 sites at Γ, and HSE06, which has no dispersion here, relaxed the lowest few of those, and each charge's shape at the next. r²SCAN+rVV10 also tried HSE06's lowest. rev-vdW-DF2 relaxed only r²SCAN+rVV10's lowest, or failing that HSE06's. Each of these three functionals has its own lattice, which is held. Forces were brought under 0.025 eV/Å. The charges from −2 to +2 were tried. The screened hybrid is a single point on HSE06's structure. It is r²SCAN with a share of exact exchange that follows the sheet's calculated screening, from 7% at short range to 100% at long range. Spin–orbit coupling is only in the values that name it, which are single points with any moment along the normal. Each listed charge's lowest state in the main cell was tested by our DFT code's search for lower electronic states. A charged cell is corrected to a lone defect by our own form of the dielectric-slab correction (after Komsa and others, Phys. Rev. X 4, 031044), with r²SCAN+rVV10's static polarisabilities and the far atoms' potentials.", "lab_check_and_known_error": "This kind missed its lab check for levels, sites and ionisation energies, and passed it for the type of doping. The levels were measured by tunnelling in Mo and W dichalcogenides on substrates, while these sheets are free, and are themselves uncertain by 0.1 to 0.35 eV. With spin–orbit shifts added, HSE06's one-electron levels missed 21 measured depths by 0.30 eV on average (14% of the gap, against a mark of 10%), mostly by being shallower, and ordered 87% of clearly different pairs rightly. Its charge transition levels missed 12 by 0.29 eV (15%), the screened hybrid's by 0.27 (14%), and both ordered only 55% rightly. HSE06 had the measured type of doping in 24 of 26 cases, and the site, shape or spin in 10 of 14, some of them measured on thicker crystals, and two hosts' ionisation energies missed by 3% on average. Before doubtful measurements were set aside those were 25 of 29, 10 of 15 and, for three hosts, 6%. No formation energy was checked against a measurement. In r²SCAN+rVV10, and mostly in Mo and W dichalcogenides, a cell about twice as large moved formation energies and levels by 0.02 eV on average (under 1% of the mean energy or gap), though a shallow carrier's can move by 0.2. In that functional VASP repeated 49 formation energies to 0.02 eV on average (0.7% of their mean size), and 99 levels to under 0.01 eV (0.3% of the gap). In 59 cases from across this kind, a search with three times the starts found an HSE06 state that was over 0.1 eV lower (4% of a typical gap) at 10 of 195 charges, by up to 0.85 eV, though at none in a Mo or W dichalcogenide.", "definitions": "A defect counts as named while its guests stay near their sites and no other atom leaves its own by most of a bond. Other defects of the same atoms, such as swaps, weren't searched in full. Charge transition levels are thermodynamic, between the lowest shapes and spins found at each charge, and include the weakly screened energy of charging a sheet in vacuum. Of the band gaps, only the screened hybrid's and G₀W₀'s have that energy too, so a level just beyond another method's edge (a negative depth) can be inside a free sheet's gap. The screened hybrid's depths can be a few tenths of an eV too large, as its gap is mostly wider than G₀W₀'s and lacks spin–orbit coupling. A substrate or a dielectric would narrow the gap, and make donors and acceptors shallower. A carrier spreads over the cell if its mean weight on the outer half of the atoms is over 60% of that on all. A charge that is only such a carrier isn't counted, and a method that doesn't hold a charge has no value for its levels. A defect that is positive at mid-gap acts as a donor, and one that is negative as an acceptor, while a neutral one may still be a deep trap. There two charges are given where a level lies within 0.1 eV, and a neutral defect's spread carrier counts as given up. The screening length is 2π times the in-plane polarisability. One-electron levels are Kohn–Sham eigenvalues above that method's valence band, aligned by the far atoms with no charge correction. They're among the ten bands on either side of the last filled one, less those that spread over the cell. Without spin or spin–orbit coupling each holds two electrons. HSE06's solid reservoirs have r²SCAN+rVV10's cells, which are scaled to its own minimum unless they hold layers, chains or molecules. In a limit that is rich in one of the host's elements, the monolayer sets the other's, and no further compound is considered. A method in which the monolayer is unstable against its elements has no such limits. Heights count from the bent sheet, and nearest atoms are in Å from the defect's middle, with z along the normal. Moments are Hirshfeld's. A small v is a vacancy.", "notes": ["v_Sn(+2) fits the model of its charge poorly, so its correction is less sure.", "In the screened hybrid the charge +2 is stable over less than 0.15 eV, which is within the method's error."], "host_values": {"lattice_constants_Å": {"HSE06": [4.196, 4.51], "r²SCAN+rVV10": [4.168, 4.492], "rev-vdW-DF2": [4.267, 4.393]}, "bonds_in_HSE06_Å": {"Sn–Se": [2.69, 2.82]}, "band_gap_eV": {"HSE06": 1.6, "screened hybrid": 2.19, "r²SCAN+rVV10": 1.39, "rev-vdW-DF2": 1.01, "r²SCAN+rVV10 with spin–orbit coupling": 1.3, "G₀W₀ from r²SCAN, on HSE06's structure": 2.22}, "valence_band_from_the_vacuum_eV": {"HSE06": -4.77, "screened hybrid": -5.08, "r²SCAN+rVV10": -4.65, "rev-vdW-DF2": -4.53, "r²SCAN+rVV10 with spin–orbit coupling": -4.64}, "static_screening_length_in_r²SCAN+rVV10_Å": 116.7, "carriers_trapped_by_the_perfect_sheet": {"about": "In the same cells and methods, the sheet with no defect was searched for a pair of holes or of electrons that traps itself, from joined atoms and broken bonds, and in HSE06 for a single carrier, from a few distortions. A positive depth means that they are lower trapped than in the band, and a negative one that the state is metastable. No barrier to trapping was calculated, and none of this was checked against a measurement.", "states": [{"carriers": "two electrons", "structure_in_HSE06": "Of the host's atoms, these have drawn together: Se–Sn from 3.37 to 2.87 Å, Se–Sn from 3.37 to 2.95 Å and Sn–Sn from 4.20 to 3.13 Å. Of the host's atoms, these have drawn apart: Se–Sn from 2.82 to 3.43 Å (×2). The sheet bends by 0.4 Å across the cell.", "transition": "(0/-2)", "below_the_conduction_band_eV": {"HSE06": -0.22, "screened hybrid": 0.1, "r²SCAN+rVV10": -0.31}}]}, "formation_energy_eV_per_formula_unit": {"HSE06": -0.79, "r²SCAN+rVV10": -0.65, "rev-vdW-DF2": -0.69}}, "formation_energy_when_neutral_eV": {"from α-Sn": {"HSE06": 1.23, "r²SCAN+rVV10": 1.33, "rev-vdW-DF2": 1.55}, "Sn-rich": {"HSE06": 1.23, "r²SCAN+rVV10": 1.33, "rev-vdW-DF2": 1.55}, "Se-rich": {"HSE06": 0.44, "r²SCAN+rVV10": 0.68, "rev-vdW-DF2": 0.86}}, "charge_with_the_Fermi_level_at_mid_gap": {"HSE06": "-2", "screened hybrid": "-2", "r²SCAN+rVV10": "-2", "rev-vdW-DF2": "-1 or -2"}, "charges_stable_within_the_gap": {"HSE06": [0, -2], "screened hybrid": [2, 0, -2]}, "charge_transition_levels": [{"transition": "(+2/+1)", "caution": "Some of these results are doubtful; see the notes after them.", "from_the_vacuum_eV": {"HSE06": -4.82, "screened hybrid": -4.93}, "above_the_valence_band_eV": {"HSE06": -0.04, "screened hybrid": 0.15}, "below_the_conduction_band_eV": {"HSE06": 1.64, "screened hybrid": 2.04}, "notes_on_the_results": {"caution": ["The defect overlaps its images, so this value depends on the cell's size. At the charge +2 the carrier is lower when spread over the cell in r²SCAN+rVV10, where a higher state that holds it is counted. In HSE06 the charge +1 is never the lowest (negative U)."]}}, {"transition": "(+1/0)", "caution": "Some of these results are doubtful; see the notes after them.", "from_the_vacuum_eV": {"HSE06": -5.09, "screened hybrid": -5.1}, "above_the_valence_band_eV": {"HSE06": -0.32, "screened hybrid": -0.02}, "below_the_conduction_band_eV": {"HSE06": 1.92, "screened hybrid": 2.21}, "notes_on_the_results": {"caution": ["The defect overlaps its images, so this value depends on the cell's size. In HSE06 the charge +1 is never the lowest (negative U)."]}}, {"transition": "(0/-1)", "caution": "Some of these results are doubtful; see the notes after them.", "from_the_vacuum_eV": {"HSE06": -4.09, "screened hybrid": -4.14, "r²SCAN+rVV10": -4.31, "rev-vdW-DF2": -4.61, "r²SCAN+rVV10 with spin–orbit coupling": -4.32}, "above_the_valence_band_eV": {"HSE06": 0.69, "screened hybrid": 0.94, "r²SCAN+rVV10": 0.34, "rev-vdW-DF2": -0.08, "r²SCAN+rVV10 with spin–orbit coupling": 0.33}, "below_the_conduction_band_eV": {"HSE06": 0.91, "screened hybrid": 1.25, "r²SCAN+rVV10": 1.05, "rev-vdW-DF2": 1.09, "r²SCAN+rVV10 with spin–orbit coupling": 0.97}, "notes_on_the_results": {"caution": ["A carrier spreads over the cell at one of the two charges, so this value depends on the cell's size. In r²SCAN+rVV10 it moves by +0.17 eV from Γ to the zone's boundary. In HSE06 the charge -1 is never the lowest (negative U)."]}}, {"transition": "(-1/-2)", "caution": "Some of these results are doubtful; see the notes after them.", "from_the_vacuum_eV": {"HSE06": -4.16, "screened hybrid": -4.26, "r²SCAN+rVV10": -4.08, "rev-vdW-DF2": -4.01, "r²SCAN+rVV10 with spin–orbit coupling": -4.08}, "above_the_valence_band_eV": {"HSE06": 0.61, "screened hybrid": 0.83, "r²SCAN+rVV10": 0.57, "rev-vdW-DF2": 0.53, "r²SCAN+rVV10 with spin–orbit coupling": 0.56}, "below_the_conduction_band_eV": {"HSE06": 0.99, "screened hybrid": 1.36, "r²SCAN+rVV10": 0.81, "rev-vdW-DF2": 0.49, "r²SCAN+rVV10 with spin–orbit coupling": 0.74}, "notes_on_the_results": {"caution": ["A carrier spreads over the cell, so this is a shallow, band-like level whose depth is mostly set by the cell's size, above all in the screened hybrid. In r²SCAN+rVV10 it moves by -0.17 eV from Γ to the zone's boundary. In HSE06 the charge -1 is never the lowest (negative U)."]}}, {"transition": "(+2/0)", "caution": "Some of these results are doubtful; see the notes after them.", "from_the_vacuum_eV": {"HSE06": -4.95, "screened hybrid": -5.02, "r²SCAN+rVV10": -4.98, "r²SCAN+rVV10 with spin–orbit coupling": -4.98}, "above_the_valence_band_eV": {"HSE06": -0.18, "screened hybrid": 0.06, "r²SCAN+rVV10": -0.33, "r²SCAN+rVV10 with spin–orbit coupling": -0.34}, "below_the_conduction_band_eV": {"HSE06": 1.78, "screened hybrid": 2.13, "r²SCAN+rVV10": 1.71, "r²SCAN+rVV10 with spin–orbit coupling": 1.64}, "notes_on_the_results": {"caution": ["At the charge +2 the carrier is lower when spread over the cell in r²SCAN+rVV10, where a higher state that holds it is counted."]}}, {"transition": "(0/-2)", "from_the_vacuum_eV": {"HSE06": -4.12, "screened hybrid": -4.2, "r²SCAN+rVV10": -4.2, "rev-vdW-DF2": -4.31, "r²SCAN+rVV10 with spin–orbit coupling": -4.2}, "above_the_valence_band_eV": {"HSE06": 0.65, "screened hybrid": 0.88, "r²SCAN+rVV10": 0.46, "rev-vdW-DF2": 0.22, "r²SCAN+rVV10 with spin–orbit coupling": 0.45}, "below_the_conduction_band_eV": {"HSE06": 0.95, "screened hybrid": 1.31, "r²SCAN+rVV10": 0.93, "rev-vdW-DF2": 0.79, "r²SCAN+rVV10 with spin–orbit coupling": 0.85}}], "agreement_of_the_methods": "HSE06, r²SCAN+rVV10 and rev-vdW-DF2 agree on the sign of the formation energy from the elements, and span 0.32 eV, or 21% of the largest. HSE06, screened hybrid, r²SCAN+rVV10 and rev-vdW-DF2 agree on its charge at mid-gap, though a level lies close to there. From the vacuum, the 2 functionals' (+2/+1) levels span 0.11 eV, or 7% of HSE06's gap. From the vacuum, the 2 functionals' (+1/0) levels span 0.01 eV, or 1% of HSE06's gap. From the vacuum, the 4 functionals' (0/-1) levels span 0.52 eV, or 33% of HSE06's gap. From the vacuum, the 4 functionals' (-1/-2) levels span 0.25 eV, or 16% of HSE06's gap. From the vacuum, the 3 functionals' (+2/0) levels span 0.07 eV, or 4% of HSE06's gap. From the vacuum, the 4 functionals' (0/-2) levels span 0.19 eV, or 12% of HSE06's gap.", "states": [{"charge": 2, "method": "HSE06", "net_spin_μB": 0, "structure": "A site of Sn is empty, and around it Se–Se is 4.07, 4.11 and 5.35 Å, against 3.95 and 4.20 Å in the perfect sheet. Of the host's atoms, these have drawn together: Se–Sn from 3.37 to 2.56 Å (×2) and Se–Sn from 3.37 to 2.95 Å. The sheet bends by 0.4 Å across the cell.", "one_electron_levels_in_the_gap_eV": {"HSE06": ["1.19: empty, 54% on Se, 46% on Sn", "1.44: empty, 59% on Se, 41% on Sn"], "r²SCAN+rVV10 with spin–orbit coupling": ["0.67 (×2): empty", "0.78 (×2): empty"]}, "charge_correction_eV": 1.64, "nearest_atoms": ["Se 0.02 0.00 -0.52", "Se -2.08 2.57 1.37", "Se 2.09 2.58 1.38", "Se 2.67 -2.52 1.28", "Se -2.68 -2.52 1.28", "Sn 1.88 2.01 -1.23", "Sn -1.87 2.01 -1.25", "Sn 1.95 -2.03 -1.42", "Sn -2.00 -2.07 -1.42"]}, {"charge": 1, "method": "HSE06", "net_spin_μB": 1, "structure": "A site of Sn is empty, and around it Se–Se is 3.82, 4.17 and 5.05 Å, against 3.95 and 4.20 Å in the perfect sheet. Of the host's atoms, these have drawn together: Se–Sn from 3.37 to 2.57 Å, Se–Sn from 3.37 to 2.81 Å and Se–Sn from 3.37 to 2.93 Å. The sheet bends by 0.4 Å across the cell.", "largest_moments_μB": ["Sn 0.23", "Se 0.19", "Se 0.15", "Se 0.06"], "one_electron_levels_in_the_gap_eV": {"HSE06": ["1.27: up, empty, 55% on Se, 45% on Sn", "0.50: down, empty, 61% on Se, 39% on Sn", "1.28: down, empty, 56% on Se, 44% on Sn"]}, "charge_correction_eV": 0.39, "nearest_atoms": ["Se -0.06 0.07 -0.64", "Se 2.36 -2.25 1.20", "Se 2.09 2.56 1.37", "Se -2.11 2.58 1.36", "Se -2.69 -2.51 1.31", "Sn 1.88 2.01 -1.25", "Sn -1.91 2.04 -1.27", "Sn -1.95 -2.04 -1.39", "Sn 2.05 -2.15 -1.49"]}, {"charge": 0, "method": "HSE06", "net_spin_μB": 0, "structure": "One Sn lies 0.13 Å from the sheet's middle plane, in a hollow, with 4 Se at 2.48, 2.53 and 2.62 (×2) Å. A site of Sn is empty, and around it Se–Se is 4.06, 4.21 and 4.48 Å, against 3.95 and 4.20 Å in the perfect sheet. A site of Sn is empty, and around it Se–Se is 4.08, 4.27 and 4.53 Å, against 3.95 and 4.20 Å in the perfect sheet. Those two sites are 4.20 Å apart. Of the host's atoms, these have drawn together: Se–Sn from 3.37 to 2.94 Å.", "Bader_charges_e": ["Sn +1.26"], "one_electron_levels_in_the_gap_eV": {"HSE06": ["1.41: empty, 51% on Sn, 49% on Se"], "r²SCAN+rVV10 with spin–orbit coupling": ["1.06 (×2): empty"]}, "nearest_atoms": ["Sn 0.46 -0.19 -0.15", "Se -1.32 -0.55 -1.84", "Se 0.74 -2.49 1.07", "Se 0.69 1.63 1.59", "Se 2.89 -0.54 -1.09", "Se -3.43 -3.07 1.20", "Se 2.87 3.83 -1.20", "Se -3.37 1.56 1.17", "Sn 3.21 -1.06 1.58", "Se -1.30 3.85 -1.20", "Sn 0.87 -3.37 -1.57", "Sn -5.39 -1.14 1.38"], "next_states_found": [{"higher_by_eV": {"HSE06": 0.21}, "net_spin_μB": 0, "structure": "A site of Sn is empty, and around it Se–Se is 4.05, 4.53 and 4.92 Å, against 3.95 and 4.20 Å in the perfect sheet. Of the host's atoms, these have drawn together: Se–Sn from 3.37 to 2.56 Å, Se–Sn from 3.37 to 2.90 Å and Se–Sn from 3.37 to 2.93 Å. The sheet bends by 0.3 Å across the cell."}, {"higher_by_eV": {"HSE06": 0.35}, "net_spin_μB": 0, "structure": "A site of Sn is empty, and around it Se–Se is 4.39 (×2) and 4.43 Å, against 3.95 and 4.20 Å in the perfect sheet. Of the host's atoms, these have drawn together: Se–Sn from 3.37 to 2.95 Å (×2). The sheet bends by 0.3 Å across the cell."}]}, {"charge": -1, "method": "HSE06", "net_spin_μB": 1, "structure": "A site of Sn is empty, and around it Se–Se is 4.33 (×2) and 4.43 Å, against 3.95 and 4.20 Å in the perfect sheet. Of the host's atoms, these have drawn together: Se–Sn from 3.37 to 2.94 Å and Se–Sn from 3.37 to 2.95 Å. The sheet bends by 0.1 Å across the cell.", "largest_moments_μB": ["Se 0.07"], "holes_spread_over_the_cell": 1, "one_electron_levels_in_the_gap_eV": {"HSE06": [], "r²SCAN+rVV10 with spin–orbit coupling": []}, "charge_correction_eV": 0.48, "nearest_atoms": ["Se 0.00 0.26 -1.41", "Se 2.21 -2.08 1.49", "Se -2.21 -2.08 1.49", "Se 2.07 2.55 1.36", "Se -2.08 2.55 1.36", "Sn -2.03 -2.15 -1.16", "Sn 2.03 -2.16 -1.16", "Sn 1.99 2.11 -1.31", "Sn -2.00 2.11 -1.31", "Sn 4.14 -0.12 1.54", "Sn -4.14 -0.12 1.54"], "next_states_found": [{"higher_by_eV": {"HSE06": 0.32}, "net_spin_μB": 1, "structure": "One Sn lies 1.01 Å inwards and 1.24 Å sideways from a site of Sn, with 4 Se at 2.69, 2.73, 2.75 and 2.78 Å. A site of Sn is empty, and around it Se–Se is 3.90, 4.16 and 4.22 Å, against 3.95 and 4.20 Å in the perfect sheet. Those two sites are 4.20 Å apart. Of the host's atoms, these have drawn together: Se–Sn from 3.37 to 2.81 Å and Se–Sn from 3.37 to 2.88 Å. The sheet bends by 0.2 Å across the cell."}]}, {"charge": -2, "method": "HSE06", "net_spin_μB": 0, "structure": "A site of Sn is empty, and around it Se–Se is 4.27 (×2) and 4.42 Å, against 3.95 and 4.20 Å in the perfect sheet. Of the host's atoms, these have drawn together: Se–Sn from 3.37 to 2.94 Å (×2).", "one_electron_levels_in_the_gap_eV": {"HSE06": [], "r²SCAN+rVV10 with spin–orbit coupling": []}, "charge_correction_eV": 1.78, "nearest_atoms": ["Se 0.00 0.23 -1.49", "Se 2.21 -2.06 1.35", "Se -2.21 -2.06 1.35", "Se -2.07 2.53 1.21", "Se 2.08 2.53 1.21", "Sn -2.04 -2.16 -1.30", "Sn 2.03 -2.16 -1.30", "Sn -2.00 2.08 -1.47", "Sn 2.00 2.08 -1.47", "Sn 4.15 -0.12 1.45", "Sn -4.15 -0.12 1.45"]}], "lowest_neutral_shapes_of_the_search": [{"method": "r²SCAN+rVV10, roughly, in the small cell", "above_the_lowest_eV": 0.0, "net_spin_μB": 0, "structure": "One Sn lies 0.13 Å from the sheet's middle plane, in a hollow, with 4 Se at 2.48, 2.54 and 2.63 (×2) Å. A site of Sn is empty, and around it Se–Se is 4.04, 4.06 and 4.39 Å, against 3.90 and 4.17 Å in the perfect sheet. A site of Sn is empty, and around it Se–Se is 4.09, 4.26 and 4.58 Å, against 3.90 and 4.17 Å in the perfect sheet. Those two sites are 4.23 Å apart."}, {"method": "r²SCAN+rVV10, roughly, in the small cell", "above_the_lowest_eV": 0.01, "net_spin_μB": 0, "structure": "A site of Sn is empty, and around it Se–Se is 4.10, 4.15 and 4.52 Å, against 3.90 and 4.17 Å in the perfect sheet. Of the host's atoms, these have drawn together: Se–Sn from 3.36 to 2.63 Å, Se–Sn from 3.36 to 2.84 Å, Se–Sn from 3.36 to 2.89 Å and Se–Sn from 3.36 to 2.90 Å. Of the host's atoms, these have drawn apart: Se–Sn from 2.81 to 3.29 Å and Se–Sn from 2.81 to 3.90 Å. The sheet bends by 0.2 Å across the cell."}, {"method": "r²SCAN+rVV10, roughly, in the small cell", "above_the_lowest_eV": 0.02, "net_spin_μB": 0, "structure": "A site of Sn is empty, and around it Se–Se is 4.01, 4.12 and 4.57 Å, against 3.90 and 4.17 Å in the perfect sheet. Of the host's atoms, these have drawn together: Se–Sn from 3.36 to 2.74 Å, Se–Sn from 3.36 to 2.76 Å, Se–Sn from 3.36 to 2.78 Å (×2), Se–Sn from 3.36 to 2.88 Å and Se–Sn from 3.36 to 2.89 Å. Of the host's atoms, these have drawn apart: Se–Sn from 2.81 to 3.32 Å, Se–Sn from 2.81 to 3.51 Å and Se–Sn from 2.81 to 3.53 Å. The sheet bends by 0.3 Å across the cell."}, {"method": "r²SCAN+rVV10, roughly, in the small cell", "above_the_lowest_eV": 0.03, "net_spin_μB": 0, "structure": "A site of Sn is empty, and around it Se–Se is 3.42, 3.69 and 4.64 Å, against 3.90 and 4.17 Å in the perfect sheet. Of the host's atoms, these have drawn together: Se–Sn from 3.36 to 2.59 Å, Se–Sn from 3.36 to 2.80 Å, Se–Sn from 3.36 to 2.82 Å, Se–Sn from 3.36 to 2.91 Å and Se–Sn from 3.36 to 2.92 Å (×2). Of the host's atoms, these have drawn apart: Se–Sn from 2.81 to 3.30 Å, Se–Sn from 2.81 to 3.65 Å and Se–Sn from 2.81 to 4.07 Å. The sheet bends by 0.4 Å across the cell."}], "run_times": ["r²SCAN+rVV10 single point in our DFT code (48 atoms): 23 s on 4 vCPUs (AMD EPYC).", "r²SCAN+rVV10 rough relaxations of the search, up to eight in turn, in our DFT code, 17 runs (47 atoms): 71 to 1,453 s each on 4 vCPUs (AMD EPYC, Intel Xeon).", "relaxations with a learned potential, and not DFT (47 atoms): 10 s on one shared H100.", "relaxations with the learned potential PET-MAD, and not DFT (47 atoms): 96 s on 16 vCPUs (AMD EPYC).", "r²SCAN+rVV10 single point in our DFT code, 6 runs (99 to 100 atoms): 40 to 143 s each on 16 vCPUs (AMD EPYC, Intel Xeon).", "r²SCAN+rVV10 relaxation in our DFT code, 16 runs (99 atoms): 131 to 899 s each on 16 vCPUs (AMD EPYC, Intel Xeon).", "HSE06 single point in our DFT code (100 atoms): 12 s on one H200.", "HSE06 relaxation in our DFT code, 5 runs (99 atoms): 202 to 2,572 s each on 16 vCPUs (AMD EPYC, Intel Xeon).", "HSE06 relaxation in our DFT code, 9 runs (99 atoms): 13 to 33 s each on one H200.", "HSE06 relaxation in our DFT code (99 atoms): 45 s on one H100.", "HSE06 search for a lower electronic state in our DFT code, 2 runs (99 atoms): 740 to 1,156 s each on 32 vCPUs (Intel Xeon).", "r²SCAN+rVV10 search for a lower electronic state in our DFT code, 5 runs (99 atoms): 117 to 734 s each on 16 vCPUs (AMD EPYC, Intel Xeon).", "screened hybrid single point in our DFT code (100 atoms): 36 s on one H200.", "screened hybrid single point with a search for a lower electronic state in our DFT code, 2 runs (99 atoms): 2,982 to 3,022 s each on 32 vCPUs (AMD EPYC, Intel Xeon).", "rev-vdW-DF2 single point in our DFT code (100 atoms): 33 s on 16 vCPUs (AMD EPYC).", "rev-vdW-DF2 relaxation with a search for a lower electronic state in our DFT code, 5 runs (99 atoms): 64 to 352 s each on 16 vCPUs (AMD EPYC, Intel Xeon).", "r²SCAN+rVV10 spin–orbit single point in our DFT code (100 atoms): 15 s on one H200.", "r²SCAN+rVV10 spin–orbit single point with a search for a lower electronic state in our DFT code (99 atoms): 134 s on 32 vCPUs (Intel Xeon).", "HSE06 search for a lower electronic state in our DFT code, 3 runs (99 atoms): 29 to 37 s each on one H200.", "screened hybrid single point with a search for a lower electronic state in our DFT code, 3 runs (99 atoms): 47 to 112 s each on one H200.", "r²SCAN+rVV10 spin–orbit single point with a search for a lower electronic state in our DFT code, 3 runs (99 atoms): 11 to 34 s each on one H200."]}